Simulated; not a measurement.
{"step": "AlCl2* → AlCl* + Cl*", "face": "RhAl(110)", "about": "Part of a network of reactions for the thermal atomic layer deposition of RhAl on itself. The slab was cut from the crystal at rev-vdW-DF2's lattice (a = 2.990 Å), and is 6.4 Å thick, with its lowest 50% of atoms held and Al and Rh outermost. In rev-vdW-DF2 it had the lowest surface energy of 8 endings of 5 low-index faces that aren't polar, each in its smallest cell, at chemical potentials midway between those of the film's equilibria with its two neighbouring solids. In rev-vdW-DF2's tests of this slab with Cl, CO and an adatom, a finer k-mesh than the energies' moved an energy of adsorption by up to 0.04 eV (2.3%), a wider cell (where the site was the same) by 0.009 eV (0.5%), and more held layers by 0.06 eV (3.7%), where the percentages are of those energies' mean size.", "method": "Plane-wave PAW DFT in our DFT code. rev-vdW-DF2 made the structures and vibrations, from starts that learned potentials proposed, and r²SCAN+rVV10, optB88-vdW and RPBE are single points on those structures. optB88-vdW is close kin to rev-vdW-DF2, so their agreement shows little, and RPBE has no dispersion, so it binds large fragments too weakly. A star marks what is adsorbed. Each fragment is alone in its cell on a clean face, where a film that grows is crowded and rough. Energies are electronic, with no zero-point energy unless they say so. The slab is Al32Rh32, with its lowest 32 atoms held, in a cell of 1.01 nm² by 22.5 Å, with a dipole correction. Its k-mesh is 2×2 shifted for structures and 3×3 for energies, which are extrapolated from a Gaussian smearing of 0.2 eV. Each energy had a search for lower electronic states. rev-vdW-DF2's also tested for a magnet, and the other methods have spin only where it found one. Wavenumbers are with the slab held still, so by the reduced mass the stretch of a bond to one of its atoms is too low, by up to about half where that atom is much the lighter. Reactants and products are each at their lowest found, and apart, from runs that aren't among those timed here. Atoms count as bonded within 1.22 times the sum of their covalent radii plus 0.1 Å, and hollows of different stacking aren't told apart.", "search": "The learned potential PET-MAD began 18 scans and 40 guesses with the bonds half made, and refined the lowest, which it also tried at 24 other places. Another learned potential climbed from 32 copies of the lowest tops. DFT tried 1 of the lowest paths, and a lower one may exist. Moves between sites and conformers are taken to be faster than the step. One calculator jumped between all these structures, which is the likely cause of any warning on its trajectory's energy.", "known_errors": ["Against 15 barriers of small molecules on Ru, Rh, Ir and NiAl, derived from measurements (three are those of functionals that match molecular beams, one of them RPBE), the mean absolute error was 0.41 eV (46% of the mean size) in rev-vdW-DF2, 0.50 (55%) in r²SCAN+rVV10, 0.35 (39%) in optB88-vdW and 0.16 (18%) in RPBE. On average rev-vdW-DF2 put the 7 from the gas 0.56 eV (77%) too low, the 5 splittings on the surface 0.29 eV (31%) too low and the 3 recombinations 0.28 eV (22%) too high. In rev-vdW-DF2, 29 differences between them of over 0.2 eV (0.87 on average) were 58% off, and 86% had the right sign. So rev-vdW-DF2 missed our pass mark (0.2 eV and 25%, with differences under 50% off and 85% right in sign). RPBE met it. Trends between faces are barely tested. No measured case had a halogen, a precursor or a large ligand, or was on Mo or a silicide.", "In all 26 whole reactions that were checked against tabulated enthalpies (of metal halides, carbonyls and RuO₄), all four methods put the way from the gaseous precursor to the film too far uphill, by a mean 1.6 to 1.9 eV a molecule (47% to 57% of the mean size). Their spread doesn't show this error, and how it's shared among the steps is unknown.", "A random 162 steps were searched again on PET-MAD alone, about three times as hard and from another seed. In rev-vdW-DF2 its top was over 0.1 eV lower (about 14% of a typical barrier) in 24, and that much higher in 11. Only 10 of the lower ones were converged saddles that lead to the products, and those were at most 0.5 eV lower.", "As a test of the program alone, VASP made r²SCAN+rVV10 single points on the same structures for 1099 steps of smaller fragments without spin. Its barriers differed from our DFT code's by a mean 0.004 eV (0.6% of their mean size), and by at most 0.03."], "outcome": "The top is a saddle that was converged on DFT's forces, with a negative curvature along its mode. DFT relaxations from its two sides gave the structures before and after it. Those could stop at 0.05 eV/Å, so either may be a shelf and no true minimum.", "top_above_the_reactants_eV": {"rev-vdW-DF2": 0.13, "r²SCAN+rVV10": 0.08, "optB88-vdW": 0.17, "RPBE": 0.21, "range": "0.13 eV, 88% of their mean size (0.09 eV without RPBE)"}, "reaction_energy_eV": {"rev-vdW-DF2": -0.09, "r²SCAN+rVV10": -0.19, "optB88-vdW": -0.02, "RPBE": 0.03, "range": "0.22 eV, of values near zero (0.17 eV without RPBE)", "signs": "too near zero to tell"}, "rates": {"about": "By transition-state theory, at kT/h over the highest in free energy of the top and the two sides, with no tunnelling, diffusion or count of equivalent paths. Where two fragments meet, a constant is per site, and is to be multiplied by both coverages. The adsorbate's atoms vibrate harmonically on a rigid slab, with imaginary modes and those under 50 cm⁻¹ raised to that, which understates the entropy of what is loosely bound.", "°C": [200, 300, 400], "forward": {"rev-vdW-DF2_zero_point_change_to_the_top_eV": -0.01, "rev-vdW-DF2_prefactor_over_the_top_at_300_°C_per_s": "3.3e+12", "log10_rate_constant_per_s": {"rev-vdW-DF2": [11.2, 11.4, 11.6], "r²SCAN+rVV10": [11.7, 11.9, 12.0], "optB88-vdW": [10.9, 11.2, 11.4], "RPBE": [10.4, 10.8, 11.1], "range": [1.3, 1.1, 0.9], "range_without_RPBE": [0.8, 0.7, 0.6]}}, "backward": {"rev-vdW-DF2_zero_point_change_to_the_top_eV": -0.01, "rev-vdW-DF2_prefactor_over_the_top_at_300_°C_per_s": "5.1e+12", "log10_rate_constant_per_s": {"rev-vdW-DF2": [10.5, 10.9, 11.2], "r²SCAN+rVV10": [9.9, 10.4, 10.8], "optB88-vdW": [10.9, 11.2, 11.4], "RPBE": [10.9, 11.2, 11.5], "range": [1.0, 0.8, 0.7], "range_without_RPBE": [1.0, 0.8, 0.6]}}}, "in_rev-vdW-DF2": {"apart": {"AlCl2*": "Al to 2 Al and 2 Rh; Cl to 1 Al", "AlCl*": "Al to 2 Al and 2 Rh", "Cl*": "Cl to 1 Al and 2 Rh"}, "along_the_path": {"before": {"eV_against_the_top_on_the_structures_mesh": -0.14, "parting_Al1–Cl3_Å": 2.23, "bonded": "Al to 2 Al and 2 Rh; Cl to 1 Al"}, "top": {"eV_against_the_top_on_the_structures_mesh": 0.0, "parting_Al1–Cl3_Å": 2.7, "bonded": "Al to 2 Al and 2 Rh; Cl to 1 Al"}, "after": {"eV_against_the_top_on_the_structures_mesh": -0.16, "parting_Al1–Cl3_Å": 3.49, "bonded": "Al to 2 Al and 2 Rh; Cl to 1 Al and 2 Rh"}}, "at_the_top": {"bonds_to_the_slab_Å": {"Al1–Rh(s)": [2.48, 2.48], "Al1–Al(s)": [2.75, 3.02], "Cl3–Al(s)": [2.36]}, "own_bonds_Å": {"Al1–Cl2": 2.1, "Al1–Cl3": 2.7}, "bader_charge_e": 0.28, "bader_charges_e": {"Al1": 1.84, "Cl2": -0.8, "Cl3": -0.76}, "work_function_eV": {"clean": 5.05, "with_it": 5.49}, "d_band_centre_of_the_bonded_atoms_when_clean_eV": -1.61, "largest_move_of_a_slab_atom_Å": 0.1, "wavenumbers_cm-1": "88i 44 49 64 143 149 188 233 552", "structure_Å": "Al1 0.00 0.00 1.86; Cl2 -0.44 0.31 3.89; Cl3 2.19 -1.55 2.15; Al(s) -1.94 1.37 -0.02; Al(s) 1.58 -1.12 -0.09; Rh(s) 0.67 1.32 -0.13; Rh(s) -1.02 -1.08 -0.13"}}, "run_times": ["a search for a fragment's poses with the learned potential PET-MAD (67 atoms): 265 s on 16 vCPUs (AMD EPYC).", "a search for a step's saddles with the learned potential PET-MAD (67 atoms): 248 s on 16 vCPUs (AMD EPYC).", "rev-vdW-DF2 search for a saddle and its ends in our DFT code, with the learned potential PET-MAD choosing the steps (67 atoms): 799 s on 16 vCPUs (Intel Xeon).", "rev-vdW-DF2 relaxation of a slab in our DFT code (64 atoms): 21 s on 16 vCPUs (AMD EPYC).", "rev-vdW-DF2 single point on a slab in our DFT code, with a search for lower electronic states, 3 runs (64 to 67 atoms): 12 to 426 s each on 16 vCPUs (AMD EPYC, Intel Xeon).", "r²SCAN+rVV10 single point on a slab in our DFT code, with a search for lower electronic states, 2 runs (64 to 67 atoms): 55 to 424 s each on 16 vCPUs (AMD EPYC, Intel Xeon).", "optB88-vdW single point on a slab in our DFT code, with a search for lower electronic states, 2 runs (64 to 67 atoms): 19 to 40 s each on 16 vCPUs (AMD EPYC, Intel Xeon).", "RPBE single point on a slab in our DFT code, with a search for lower electronic states, 2 runs (64 to 67 atoms): 16 to 36 s each on 16 vCPUs (AMD EPYC, Intel Xeon).", "searches for saddles and their ends with a learned potential, and not DFT (67 atoms): 18 s on one shared H100.", "rev-vdW-DF2 force constants of an adsorbate by finite differences in our DFT code (67 atoms): 110 s on 16 vCPUs (AMD EPYC)."]}